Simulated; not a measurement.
{"formula": "Pt2SnSb3", "space_group": "Pm", "property": "relaxed structure and formation energy", "method": {"name": "r²SCAN", "program": "our DFT code", "known_error": "On compounds other than oxides and halides in our tests, it missed measured formation enthalpies by 0.06 eV per atom and volumes by 1.6% on average. Its competing phases and elements may have used any of our builds. Put on one zero, their energies agreed within 0.13 meV per atom in nine of ten, but about one magnetic run in fifty ended in another state."}, "notes": ["A learned potential took the relaxation's first steps, and DFT finished it. No distortion of lower symmetry was looked for, except any that an order of spins or orbitals brings, so the crystal may be unstable against one.", "The values with spin–orbit coupling rest on a further run, with no atom moved. All the others leave it out. In our tests on six compounds, our DFT code and VASP differed by 0.01 eV per atom on average in the coupling's effect on the formation energy.", "The hull is built from a list of measured and predicted phases of these elements, in the same method. Most of those were relaxed by a learned potential and then loosely by DFT, which in a few left the potential's cell as it was.", "In our tests the cohesive energies of 22 transition metals missed by 0.4 eV per atom on average, and a compound carries its elements' errors in proportion.", "The states at the Fermi level are averaged over about 0.1 eV.", "A label such as Pt1 counts that element's sites, in the structure's order.", "The formation energy is relative to fcc Pt, grey Sn and rhombohedral Sb.", "Our list of phases has no other structure of this formula, so none was compared.", "r²SCAN puts grey tin, the reference for Sn, about 0.1 eV per atom too far below white tin, the metal (against the real difference in Mehl et al., arXiv:2010.07168). So a metal's formation energy can be about 0.1 eV too high for each Sn atom, as our fit to measured intermetallics also finds, with a wide scatter. That changes its energy above the hull only where elemental Sn is a competing phase."], "structure": {"cell": {"a": 5.368, "b": 4.005, "c": 6.607, "beta": 90.85}, "sites": [["Pt", "1a", 0, 0, 0], ["Pt", "1b", 0.4933, 0.5, 0.5031], ["Sn", "1a", 0.7845, 0, 0.3626], ["Sb", "1a", 0.2034, 0, 0.6337], ["Sb", "1b", 0.289, 0.5, 0.135], ["Sb", "1b", 0.7076, 0.5, 0.8682]], "relaxed_in": "r²SCAN", "before_relaxation": {"source": "a calculated one, made by putting other elements into a structure from the Materials Project or the Crystallography Open Database and relaxing it with the learned potential PET-OMat", "space_group": "Pm", "cell": {"a": 5.443, "b": 4.047, "c": 6.625, "beta": 90.76}, "sites": [["Pt", "1a", 0, 0, 0], ["Pt", "1b", 0.492, 0.5, 0.5054], ["Sn", "1a", 0.7809, 0, 0.3647], ["Sb", "1a", 0.2061, 0, 0.6333], ["Sb", "1b", 0.2874, 0.5, 0.1361], ["Sb", "1b", 0.7093, 0.5, 0.8703]]}}, "values": {"formation_energy_eV_per_atom": -0.516, "energy_above_hull_meV_per_atom": 0, "cohesive_energy_eV_per_atom": 4.23, "band_gap_eV": 0.0, "states_at_fermi_level_per_eV_per_atom": 0.23, "unenhanced_sommerfeld_coefficient_mJ_per_K2_per_mol_of_atoms": 0.53, "density_g_per_cm3": 10.22, "volume_Å3_per_atom": 23.67, "magnetic_order": "none", "formation_energy_with_spin_orbit_eV_per_atom": -0.503, "band_gap_with_spin_orbit_eV": 0.0, "states_at_fermi_level_with_spin_orbit_per_eV_per_atom": 0.22, "dimensions_of_bonding": 3, "is_polar": true, "nearest_neighbours_Å": {"Pt–Sb": 2.65, "Pt–Sn": 2.68}, "neighbours": {"Pt1": "5 Sb (1 at 2.67 and 4 at 2.68 Å) and 1 Sn at 2.68 Å", "Pt2": "4 Sb (1 at 2.65, 1 at 2.66 and 2 at 2.69 Å) and 2 Sn at 2.71 Å", "Sn": "3 Pt (1 at 2.68 and 2 at 2.71 Å) and 1 Sb at 2.85 Å", "Sb1": "3 Pt (1 at 2.67 and 2 at 2.69 Å) and 1 Sn at 2.85 Å", "Sb2": "3 Pt (1 at 2.65 and 2 at 2.68 Å) and 1 Sb at 2.88 Å", "Sb3": "3 Pt (1 at 2.66 and 2 at 2.68 Å) and 1 Sb at 2.88 Å"}, "lowest_mixture_of_other_formulas": [{"formula": "Pt3SnSb5", "space_group": "P2/m", "share_of_atoms": 0.75, "formation_energy_eV_per_atom": -0.521, "structure_is_by_analogy": true}, {"formula": "PtSnSb", "space_group": "P2_1/c", "share_of_atoms": 0.25, "formation_energy_eV_per_atom": -0.489, "structure_is_from": "Alexandria"}], "energy_above_that_mixture_meV_per_atom": -3}, "notes_on_the_results": {"notes": ["No lower state came from starting with parallel spins."]}, "run_times": {"relaxation_and_ground_state": ["The learned potential PET-MAD, first guess at the structure, which DFT may not use (6 atoms): 13 s on 4 vCPUs (AMD EPYC).", "Our DFT code, r²SCAN single point, 5 runs (6 atoms): from 9 s (240 k-points, light settings) to 26 s (630 k-points) on 4 vCPUs (AMD EPYC), summing to 87 s.", "Our DFT code, r²SCAN relaxation, 2 runs (6 atoms): 16 s (280 k-points, 6 steps) and 23 s (630 k-points, 7 steps) on 16 vCPUs (AMD EPYC).", "Our DFT code, r²SCAN single point with band energies (6 atoms, 320 k-points, bands at 411 k-points): 16 s on 16 vCPUs (AMD EPYC).", "Our DFT code, r²SCAN single point with density of states (6 atoms, 144 k-points, 1,152-point k-mesh for the density of states): 13 s on 16 vCPUs (AMD EPYC).", "Our DFT code, r²SCAN+SOC single point with density of states (6 atoms, 144 k-points, 1,152-point k-mesh for the density of states): 39 s on 16 vCPUs (AMD EPYC).", "Together these used 35 vCPU-minutes."]}}